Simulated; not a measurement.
{"material": "amorphous Zr₀.₈Ta₀.₂O₂.₁ on 4H-SiC", "family": "amorphous insulators on GaN and silicon carbide", "design": {"channel": "4H-SiC", "host": "Zr", "guest": "Ta", "share": 0.2, "nitrogen": 0}, "what": "one cell of amorphous Zr₀.₈Ta₀.₂O₂.₁", "formula": "Ta6Zr24O63", "method": "Quenched from the melt with the learned potential PET-MAD, which also gave the vibrations, and relaxed with its cell in r²SCAN (our DFT code). The gap with vibrations is from one snapshot, so its difference from the gap at rest is noisy. A gap is at Γ. It passes over one filled level for every 20 anions, and up to as many empty ones that are spread over fewer than ten atoms. The optical permittivity is from r²SCAN in VASP.", "check_against_measurements": {"summary": "Barriers for holes were compared with 18 photoemission values from three groups, mostly of simple oxides on GaN. A change of insulator within one group's values was 0.63 eV off, against 1.03 eV for predicting no change, but among the metal oxides alone it was hardly better than predicting no change. Barriers for electrons failed the same check (1.6 eV off, no better than no change), and oxynitrides, the interface's own dipole and the other properties are unchecked.", "properties": {"barrier for holes": {"bar": "missed, with an error in a change of 0.63 eV, where 0.5 was allowed and predicting no change gives 1.03", "least_change_taken_as_resolved": "0.65 eV"}}, "failed": {"barrier for electrons": "an error in a change of 1.63 eV, against a bar of 0.50 and 1.60 for predicting no change"}}, "known_limit": "Against 12 measured cases on GaN and SiC, ten of this method's conduction edges were within about 0.8 eV, as often high as low. MgO's was about 3 eV too low, and that of an oxide of Al and Ti 1.5 eV too high. So a change in the barrier for electrons between insulators was no better than predicting none.", "caveats": ["By our own rule, a cell is partly crystallised if its cations' strongest Bragg peak is over half a perfect crystal's. Glassy ones have 0.15 to 0.4 of it, and some lie between.", "The hybrid's gaps of these glasses can miss those of real films by about 2 eV either way. Silica's is 9.9 eV against a measured 8.9 (Afanas'ev and Stesmans, 2000), and MgO's barriers on GaN are 2.3 eV for holes and 0.1 for electrons, against a measured 1.2 and 2.8 (Supardan and colleagues, 2019)."], "quench_ps": 13.8, "partly_crystallised": false, "density_g_cm3": 5.814, "optical_permittivity_zz": 4.451, "gap_ev": {"r2scan": 4.215, "hse06": 5.296, "dielectric_dependent_pbe0": 5.828, "dielectric_dependent_pbe0_with_vibrations": 5.767}, "cations": {"Ta": {"anions_around": 6.0, "median_bond_angstrom": 1.991}, "Zr": {"anions_around": 6.542, "median_bond_angstrom": 2.127}}, "largest_force_left_ev_angstrom": 0.051, "structure_from_learned_potential": {"lattice_angstrom": [[10.819, 0.0, 0.0], [0.0, 10.819, 0.0], [0.0, 0.0, 10.819]], "sites_fractional": [["O", 0.6247, 0.1708, 0.884], ["O", 0.6899, 0.9163, 0.9655], ["O", 0.3227, 0.667, 0.4793], ["Zr", 0.2791, 0.4999, 0.5482], ["O", 0.1974, 0.9297, 0.1105], ["Zr", 0.542, 0.1206, 0.2718], ["Zr", 0.5493, 0.7461, 0.713], ["Zr", 0.2024, 0.016, 0.2769], ["O", 0.8967, 0.8584, 0.1158], ["O", 0.422, 0.7681, 0.0561], ["O", 0.2781, 0.5675, 0.1735], ["O", 0.596, 0.2192, 0.106], ["O", 0.6442, 0.7217, 0.1179], ["Zr", 0.5388, 0.3582, 0.9683], ["Zr", 0.776, 0.5038, 0.8409], ["O", 0.1198, 0.1956, 0.3422], ["O", 0.643, 0.6569, 0.5663], ["O", 0.0033, 0.6192, 0.2152], ["O", 0.8294, 0.2194, 0.0982], ["Zr", 0.7713, 0.2269, 0.4663], ["Zr", 0.6391, 0.0035, 0.6061], ["O", 0.5237, 0.932, 0.763], ["O", 0.779, 0.9307, 0.4841], ["O", 0.8233, 0.7628, 0.3392], ["O", 0.3929, 0.6733, 0.7475], ["O", 0.7381, 0.8521, 0.6986], ["O", 0.8809, 0.3611, 0.7938], ["Zr", 0.2964, 0.5474, 0.8418], ["O", 0.7585, 0.1446, 0.6435], ["O", 0.3622, 0.1155, 0.2666], ["Ta", 0.5509, 0.8733, 0.0972], ["O", 0.0914, 0.1503, 0.9833], ["O", 0.6572, 0.6687, 0.8402], ["O", 0.8456, 0.5636, 0.4798], ["O", 0.0012, 0.7702, 0.5703], ["Zr", 0.1272, 0.537, 0.0851], ["O", 0.1945, 0.4095, 0.9505], ["O", 0.5, 0.1525, 0.676], ["O", 0.9885, 0.0173, 0.6671], ["O", 0.9514, 0.2484, 0.5446], ["Zr", 0.457, 0.6008, 0.1407], ["O", 0.3522, 0.4154, 0.7183], ["O", 0.1503, 0.6458, 0.923], ["O", 0.6031, 0.4145, 0.7901], ["Zr", 0.5129, 0.3397, 0.6446], ["Zr", 0.807, 0.7938, 0.8752], ["Zr", 0.2061, 0.2362, 0.8729], ["O", 0.5113, 0.8584, 0.5368], ["O", 0.8637, 0.0805, 0.9022], ["O", 0.1147, 0.4418, 0.4573], ["Ta", 0.4523, 0.0764, 0.8422], ["Zr", 0.0672, 0.7091, 0.7519], ["O", 0.609, 0.1003, 0.4482], ["Zr", 0.9174, 0.1901, 0.738], ["Zr", 0.8779, 0.9424, 0.3042], ["Ta", 0.7217, 0.0976, 0.008], ["O", 0.1966, 0.0748, 0.5313], ["O", 0.632, 0.2934, 0.3329], ["Zr", 0.8188, 0.7514, 0.5425], ["O", 0.8548, 0.6325, 0.9798], ["Ta", 0.0959, 0.9322, 0.572], ["Zr", 0.6421, 0.5238, 0.4372], ["O", 0.8497, 0.1234, 0.3326], ["Zr", 0.9802, 0.2245, 0.2131], ["Ta", 0.1368, 0.2392, 0.5169], ["Zr", 0.0483, 0.9659, 0.0172], ["Zr", 0.9674, 0.4999, 0.3585], ["O", 0.8819, 0.653, 0.742], ["O", 0.1852, 0.8433, 0.6901], ["O", 0.5021, 0.9001, 0.2669], ["O", 0.1125, 0.2427, 0.7116], ["Zr", 0.7189, 0.3616, 0.183], ["O", 0.284, 0.062, 0.8271], ["O", 0.0485, 0.392, 0.1729], ["Zr", 0.8253, 0.6863, 0.1626], ["O", 0.6827, 0.377, 0.5526], ["O", 0.75, 0.5335, 0.2615], ["O", 0.2948, 0.3064, 0.5232], ["O", 0.0437, 0.9355, 0.3924], ["Ta", 0.4234, 0.788, 0.4057], ["O", 0.1681, 0.565, 0.6877], ["O", 0.7209, 0.4218, 0.9986], ["O", 0.3983, 0.2475, 0.9066], ["O", 0.282, 0.8817, 0.3767], ["O", 0.4722, 0.4676, 0.5074], ["O", 0.9903, 0.8441, 0.8755], ["O", 0.013, 0.0429, 0.1871], ["O", 0.8705, 0.3442, 0.3257], ["O", 0.5418, 0.4377, 0.1517], ["O", 0.4368, 0.5184, 0.9629], ["O", 0.4791, 0.0137, 0.0089], ["O", 0.5113, 0.6501, 0.3242], ["O", 0.6822, 0.012, 0.1745]]}, "structure_after_r2scan": {"lattice_angstrom": [[10.487, -0.253, 0.111], [-0.253, 11.067, -0.218], [0.111, -0.218, 10.551]], "sites_fractional": [["O", 0.6182, 0.1474, 0.8767], ["O", 0.6811, 0.9062, 0.9526], ["O", 0.2893, 0.6514, 0.4628], ["Zr", 0.2872, 0.505, 0.5694], ["O", 0.2148, 0.9412, 0.1018], ["Zr", 0.5427, 0.1251, 0.2709], ["Zr", 0.5604, 0.7486, 0.7453], ["Zr", 0.1925, 0.0147, 0.28], ["O", 0.8615, 0.8424, 0.1087], ["O", 0.4458, 0.7532, 0.9399], ["O", 0.2794, 0.5988, 0.1584], ["O", 0.5962, 0.2133, 0.1013], ["O", 0.6286, 0.7084, 0.1081], ["Zr", 0.5393, 0.3563, 0.9724], ["Zr", 0.7925, 0.5005, 0.8446], ["O", 0.1223, 0.2001, 0.3291], ["O", 0.6526, 0.6599, 0.5847], ["O", 0.0006, 0.6333, 0.2381], ["O", 0.8277, 0.2167, 0.092], ["Zr", 0.7709, 0.2238, 0.466], ["Zr", 0.6315, 0.9946, 0.6012], ["O", 0.5016, 0.9325, 0.7551], ["O", 0.7757, 0.9364, 0.4841], ["O", 0.8077, 0.7679, 0.3432], ["O", 0.4092, 0.6401, 0.7048], ["O", 0.7342, 0.8553, 0.7032], ["O", 0.8886, 0.3557, 0.7982], ["Zr", 0.3174, 0.5801, 0.8619], ["O", 0.7523, 0.1427, 0.645], ["O", 0.3622, 0.1038, 0.2727], ["Ta", 0.5272, 0.855, 0.063], ["O", 0.0982, 0.1986, 0.0044], ["O", 0.6771, 0.6616, 0.8534], ["O", 0.8554, 0.5728, 0.482], ["O", 0.0103, 0.7786, 0.5713], ["Zr", 0.1096, 0.5708, 0.0839], ["O", 0.1835, 0.446, 0.9484], ["O", 0.4709, 0.1524, 0.6831], ["O", 0.0086, 0.0219, 0.6645], ["O", 0.9541, 0.2403, 0.5417], ["Zr", 0.4702, 0.5888, 0.159], ["O", 0.348, 0.4093, 0.7525], ["O", 0.1673, 0.68, 0.9298], ["O", 0.6113, 0.4034, 0.796], ["Zr", 0.5033, 0.3346, 0.6479], ["Zr", 0.829, 0.7882, 0.9075], ["Zr", 0.213, 0.2842, 0.8714], ["O", 0.5057, 0.8469, 0.5205], ["O", 0.8668, 0.0781, 0.8977], ["O", 0.1218, 0.4307, 0.4691], ["Ta", 0.4296, 0.0711, 0.8412], ["Zr", 0.086, 0.7238, 0.7522], ["O", 0.6021, 0.0956, 0.4489], ["Zr", 0.9184, 0.1837, 0.7358], ["Zr", 0.8652, 0.946, 0.2904], ["Ta", 0.715, 0.0881, 0.0025], ["O", 0.2046, 0.0845, 0.5094], ["O", 0.6263, 0.288, 0.3372], ["Zr", 0.8203, 0.7631, 0.5448], ["O", 0.89, 0.6211, 0.9968], ["Ta", 0.1154, 0.9337, 0.561], ["Zr", 0.6489, 0.5259, 0.454], ["O", 0.8401, 0.1221, 0.3172], ["Zr", 0.9952, 0.2295, 0.1878], ["Ta", 0.1428, 0.244, 0.512], ["Zr", 0.0996, 0.003, 0.983], ["Zr", 0.9821, 0.4964, 0.3641], ["O", 0.8992, 0.6597, 0.7584], ["O", 0.2102, 0.8549, 0.6791], ["O", 0.4393, 0.8189, 0.2195], ["O", 0.1186, 0.2468, 0.7098], ["Zr", 0.7223, 0.3548, 0.1873], ["O", 0.2483, 0.0594, 0.8538], ["O", 0.0482, 0.4127, 0.1749], ["Zr", 0.8122, 0.675, 0.1768], ["O", 0.6849, 0.3726, 0.556], ["O", 0.7408, 0.5258, 0.2692], ["O", 0.3083, 0.3117, 0.5366], ["O", 0.0302, 0.9402, 0.3851], ["Ta", 0.3998, 0.7731, 0.4007], ["O", 0.1711, 0.5693, 0.7093], ["O", 0.7264, 0.4274, 0.009], ["O", 0.3911, 0.2392, 0.924], ["O", 0.2626, 0.8829, 0.3978], ["O", 0.4765, 0.4718, 0.5275], ["O", 0.009, 0.861, 0.8794], ["O", 0.0137, 0.0406, 0.1633], ["O", 0.8741, 0.3425, 0.3253], ["O", 0.529, 0.4221, 0.1653], ["O", 0.4502, 0.5133, 0.9725], ["O", 0.462, 0.0028, 0.0061], ["O", 0.515, 0.6348, 0.3457], ["O", 0.6533, 0.9965, 0.1705]]}, "run_times": ["r²SCAN and HSE06 on the channel's crystal in our DFT code (8 atoms): 8 s on 16 vCPUs (Intel Xeon).", "melt, quench and vibrations of the glass with PET-MAD, 6 runs (93 atoms): 1,764 to 1,951 s each on 4 vCPUs (AMD EPYC).", "r²SCAN relaxation of the glass in our DFT code, 6 runs (93 atoms): 109 to 373 s each on 16 vCPUs (AMD EPYC, Intel Xeon).", "levels of the glass in our DFT code, once with HSE06 and twice with dielectric-dependent PBE0, 6 runs (93 atoms): 173 to 375 s each on 16 vCPUs (AMD EPYC).", "melt and quench of the insulator on the channel with PET-MAD, 10 runs (273 atoms): 661 to 1,506 s each on 16 vCPUs (AMD EPYC, Intel Xeon).", "r²SCAN relaxation of the stack in our DFT code, 10 runs (369 atoms): 159 to 1,036 s each on 16 vCPUs (AMD EPYC, Intel Xeon)."]}